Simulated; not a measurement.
{"formula": "Nb3Ge", "space_group": "Pm-3n", "property": "surface energy and work function", "of": {"face": "(1 1 0)", "terminations": ["half a plane of Ge, with Nb at 0.91 Å beneath it as cut", "half a plane of Ge, with Nb at 0.91 Å beneath it as cut"]}, "method": {"name": "r²SCAN on a slab", "program": "dft", "known_error": "In our r²SCAN tests on four faces of Fe and Ni, work functions were 0.25 to 1.0 eV too low, and Fe's mean surface energy matched measurement; other magnets' are untested."}, "notes": ["The slab was started in the crystal's magnetic order, and no other was tried at the face.", "The surface stress is rough: in our test on one face of a metal, it went from 0.8 to 1.9 N/m with the mesh and the thickness.", "The cut leaves half of one plane on each side, and a face that ends in a whole plane can have very different values.", "The slab's two sides end in the same planes, but their atoms may lie differently, so its energy and stress are their means, and any pair of numbers has one for each.", "The slab is bare and stoichiometric. A learned potential (PET-OMat) chose its cut and starting positions, from which r²SCAN relaxed it, with its middle held. A reconstruction may have been missed, and no other thickness was tried.", "The remaining notes are on the crystal's structure and ground state.", "A real form can lie above another if it is made at high pressure or temperature. DFT can also misrank two forms, as r²SCAN puts rutile above anatase, and hcp Co above bcc."], "caution": "The crystal's structure or ground state is in some doubt; see the notes after the results.", "values": {"mean_surface_energy_J_per_m2": 2.11, "work_function_eV": [4.13, 4.37], "mean_tensile_surface_stress_averaged_over_directions_N_per_m": 2.4, "outer_atoms_move_out_from_slab_middle_A": [{"Ge": -0.28}, {"Ge": -0.22}]}, "structure": {"cell": {"a": 5.147}, "sites": [["Nb", "6c", 0.25, 0, 0.5], ["Ge", "2a", 0, 0, 0]], "relaxed_in": "r²SCAN", "starting_structure": "a calculated one from the Materials Project", "slab": {"atoms": 48, "thickness_A": 10.9, "surface_cell": {"a": 5.15, "b": 14.56, "gamma": 90.0}}}, "ground_state": {"method": "r²SCAN", "program": "dft", "energy_above_hull_meV_per_atom": 50, "magnetic_order": "ferromagnetic", "kind_of_order_is_decided_in_this_method": false}, "notes_on_the_results": {"notes": ["The cut breaks 32.0 Nb–Ge (2.88 Å) and 26.7 Nb–Nb (2.57 to 3.15 Å) bonds per nm², for the two new faces together.", "Another cut of this face gives 2.05 J/m², as the mean of its two sides.", "The remaining notes are on the crystal's structure and ground state.", "Another structure of this formula, one from the Materials Project in space group P4_2/n, lies 42 meV per atom below the crystal.", "The magnetic order is undecided, since the lowest states are too close to rank with confidence. DFT often gives a metal weak moments that the real one lacks, so this one's may not be real."]}, "run_times": {"this_property": ["The learned potential PET-OMat, screening and relaxations of candidate slabs, 3 runs (at most 96 atoms): from 37 s (1 face) to 2.1 min (8 faces) on 16 vCPUs (AMD EPYC), summing to 3.4 min.", "r²SCAN relaxation in a fixed cell, 5 runs (spin-polarised, cell with vacuum): from 5.5 min (24 atoms, 35 k-points, 5 steps) to 26 min (48 atoms, 21 k-points, 5 steps) on 16 vCPUs, summing to 67 min.", "r²SCAN relaxation in a fixed cell (16 atoms, 49 k-points, spin-polarised, cell with vacuum, 6 steps): 44 s on one H100 GPU.", "r²SCAN single point, 11 runs: from 64 s (40 atoms, 56 k-points, cell with vacuum) to 21 min (48 atoms, 44 k-points, spin-polarised, cell with vacuum) on 16 vCPUs, summing to 55 min.", "r²SCAN single point, 5 runs (8 atoms): from 85 s (1,736 k-points) to 5.3 min (1,584 k-points, spin-polarised) on 4 vCPUs, summing to 17 min.", "Together these used 35 vCPU-hours and 44 s of an H100.", "These runs were for 5 cuts of its faces together."]}}